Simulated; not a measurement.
{"material": "amorphous Al₀.₉In₀.₁O₁.₅ on GaN", "family": "amorphous insulators on GaN and silicon carbide", "design": {"channel": "GaN", "host": "Al", "guest": "In", "share": 0.1, "nitrogen": 0}, "what": "one cell of amorphous Al₀.₉In₀.₁O₁.₅", "formula": "Al45In5O75", "method": "Quenched from the melt with the learned potential PET-MAD, which also gave the vibrations, and relaxed with its cell in r²SCAN (our DFT code). The gap with vibrations is from one snapshot, so its difference from the gap at rest is noisy. A gap is at Γ. It passes over one filled level for every 20 anions, and up to as many empty ones that are spread over fewer than ten atoms. Our DFT code is version 0.2.0, and VASP is version 6.6.1, in our patched build r10. PET-MAD gives forces in two ways, as the gradient of its energy and by a quicker direct prediction, which needn't agree with it. This cell was quenched with the gradient, and the glasses in the method's own check against measurements with the direct forces. The optical permittivity is from r²SCAN in VASP.", "check_against_measurements": {"summary": "Barriers for holes were compared with 18 photoemission values from three groups, mostly of simple oxides on GaN. A change of insulator within one group's values was 0.63 eV off, against 1.03 eV for predicting no change, but among the metal oxides alone it was hardly better than predicting no change. Barriers for electrons failed the same check (1.6 eV off, no better than no change), and oxynitrides, the interface's own dipole and the other properties are unchecked.", "properties": {"barrier for holes": {"bar": "missed, with an error in a change of 0.63 eV, where 0.5 was allowed and predicting no change gives 1.03", "least_change_taken_as_resolved": "0.65 eV"}}, "failed": {"barrier for electrons": "an error in a change of 1.63 eV, against a bar of 0.50 and 1.60 for predicting no change"}}, "known_limit": "Against 12 measured cases on GaN and SiC, ten of this method's conduction edges were within about 0.8 eV, as often high as low. MgO's was about 3 eV too low, and that of an oxide of Al and Ti 1.5 eV too high. So a change in the barrier for electrons between insulators was no better than predicting none.", "caveats": ["By our own rule, a cell is partly crystallised if its cations' strongest Bragg peak is over half a perfect crystal's. Glassy ones have 0.15 to 0.4 of it, and some lie between.", "The hybrid's gaps of these glasses can miss those of real films by about 2 eV either way. Silica's is 9.9 eV against a measured 8.9 (Afanas'ev and Stesmans, 2000), and MgO's barriers on GaN are 2.3 eV for holes and 0.1 for electrons, against a measured 1.2 and 2.8 (Supardan and colleagues, 2019)."], "quench_ps": 14.4, "partly_crystallised": false, "density_g_cm3": 3.336, "optical_permittivity_zz": 2.784, "gap_ev": {"r2scan": 3.416, "hse06": 4.526, "dielectric_dependent_pbe0": 6.369, "dielectric_dependent_pbe0_with_vibrations": 6.212}, "cations": {"Al": {"anions_around": 4.444, "median_bond_angstrom": 1.798}, "In": {"anions_around": 5.0, "median_bond_angstrom": 2.127}}, "largest_force_left_ev_angstrom": 0.046, "structure_from_learned_potential": {"lattice_angstrom": [[11.44, 0.0, 0.0], [0.0, 11.44, 0.0], [0.0, 0.0, 11.44]], "sites_fractional": [["In", 0.2611, 0.7981, 0.0929], ["O", 0.8975, 0.5617, 0.3668], ["O", 0.3083, 0.0908, 0.1794], ["O", 0.0873, 0.7958, 0.0057], ["O", 0.7573, 0.14, 0.9742], ["O", 0.0926, 0.1294, 0.512], ["O", 0.7099, 0.1709, 0.2156], ["Al", 0.5427, 0.8431, 0.9739], ["O", 0.9431, 0.5837, 0.1166], ["O", 0.1268, 0.8709, 0.5431], ["O", 0.3402, 0.5546, 0.6334], ["O", 0.4746, 0.2842, 0.2607], ["O", 0.965, 0.2422, 0.9295], ["O", 0.1132, 0.4305, 0.0083], ["Al", 0.2011, 0.1065, 0.8713], ["O", 0.8411, 0.7182, 0.9339], ["Al", 0.0523, 0.5722, 0.7481], ["Al", 0.1611, 0.0828, 0.1361], ["In", 0.4628, 0.9471, 0.4575], ["Al", 0.8608, 0.7064, 0.4335], ["O", 0.1086, 0.0638, 0.9906], ["Al", 0.6133, 0.9138, 0.7145], ["Al", 0.9198, 0.4734, 0.2283], ["Al", 0.9174, 0.3413, 0.819], ["Al", 0.3523, 0.9308, 0.8237], ["In", 0.1182, 0.8612, 0.354], ["Al", 0.6908, 0.0499, 0.0897], ["O", 0.7063, 0.9461, 0.2081], ["O", 0.5438, 0.2399, 0.8836], ["Al", 0.612, 0.5897, 0.0631], ["Al", 0.1492, 0.3131, 0.7033], ["Al", 0.668, 0.8022, 0.2589], ["O", 0.2846, 0.815, 0.9034], ["O", 0.0767, 0.4502, 0.2565], ["Al", 0.4002, 0.4201, 0.0626], ["In", 0.4186, 0.7068, 0.6314], ["Al", 0.5783, 0.18, 0.2987], ["O", 0.4318, 0.8794, 0.0857], ["O", 0.3522, 0.4861, 0.9396], ["O", 0.734, 0.6279, 0.4957], ["Al", 0.9074, 0.1012, 0.977], ["O", 0.8032, 0.3906, 0.3031], ["Al", 0.4384, 0.0066, 0.1719], ["O", 0.9929, 0.3016, 0.6893], ["Al", 0.835, 0.2564, 0.2357], ["O", 0.9302, 0.4989, 0.8276], ["Al", 0.7992, 0.5795, 0.873], ["O", 0.9123, 0.3417, 0.1305], ["O", 0.5083, 0.9083, 0.8349], ["O", 0.2412, 0.3116, 0.5807], ["Al", 0.2322, 0.9547, 0.6152], ["Al", 0.2953, 0.4577, 0.5273], ["O", 0.7457, 0.8394, 0.7533], ["Al", 0.7125, 0.4283, 0.6802], ["Al", 0.4508, 0.1669, 0.972], ["O", 0.1253, 0.2322, 0.1568], ["O", 0.7965, 0.8078, 0.3418], ["O", 0.0271, 0.372, 0.456], ["O", 0.3124, 0.4144, 0.2002], ["Al", 0.858, 0.9284, 0.2471], ["O", 0.1937, 0.6296, 0.1493], ["O", 0.3732, 0.7898, 0.476], ["Al", 0.7335, 0.7101, 0.637], ["Al", 0.9671, 0.1008, 0.4342], ["O", 0.2822, 0.8212, 0.2739], ["O", 0.0279, 0.582, 0.5941], ["O", 0.8764, 0.7663, 0.5799], ["O", 0.3705, 0.2682, 0.0545], ["Al", 0.3255, 0.2529, 0.2117], ["Al", 0.4711, 0.4519, 0.2914], ["O", 0.9568, 0.9682, 0.3622], ["O", 0.5914, 0.984, 0.5733], ["O", 0.601, 0.2203, 0.4467], ["O", 0.9591, 0.2039, 0.3168], ["O", 0.1996, 0.5278, 0.4229], ["Al", 0.3972, 0.7364, 0.3362], ["O", 0.499, 0.0458, 0.3089], ["O", 0.6044, 0.4606, 0.3852], ["Al", 0.5448, 0.3606, 0.4894], ["O", 0.1564, 0.4578, 0.7513], ["Al", 0.0438, 0.5343, 0.4453], ["O", 0.5358, 0.085, 0.0788], ["O", 0.7315, 0.5762, 0.7324], ["Al", 0.085, 0.5818, 0.0517], ["O", 0.4061, 0.3996, 0.4408], ["O", 0.3455, 0.8693, 0.6808], ["O", 0.8033, 0.4069, 0.5535], ["Al", 0.0851, 0.302, 0.3158], ["O", 0.7298, 0.5241, 0.9924], ["Al", 0.7553, 0.4888, 0.4202], ["O", 0.0698, 0.7349, 0.7393], ["O", 0.5208, 0.4865, 0.1359], ["Al", 0.0316, 0.7495, 0.585], ["O", 0.5456, 0.6944, 0.9784], ["O", 0.6847, 0.9123, 0.9888], ["Al", 0.2341, 0.5315, 0.2668], ["O", 0.5305, 0.8052, 0.3152], ["O", 0.3125, 0.0526, 0.5191], ["O", 0.7673, 0.3206, 0.787], ["O", 0.3842, 0.591, 0.3007], ["O", 0.7016, 0.6824, 0.1628], ["O", 0.9073, 0.8235, 0.1419], ["O", 0.9204, 0.9555, 0.9207], ["O", 0.115, 0.9427, 0.1795], ["Al", 0.6809, 0.1974, 0.8506], ["Al", 0.799, 0.8641, 0.8925], ["O", 0.8578, 0.1674, 0.5243], ["Al", 0.1453, 0.7619, 0.869], ["Al", 0.9234, 0.3088, 0.5496], ["O", 0.9081, 0.0456, 0.1247], ["Al", 0.039, 0.3077, 0.0534], ["O", 0.5853, 0.3657, 0.6333], ["O", 0.2296, 0.2446, 0.3465], ["O", 0.0295, 0.7143, 0.4199], ["Al", 0.2152, 0.464, 0.8927], ["O", 0.5853, 0.7658, 0.642], ["O", 0.1984, 0.0053, 0.7574], ["In", 0.6858, 0.1392, 0.5819], ["Al", 0.2325, 0.1834, 0.4878], ["Al", 0.8396, 0.6952, 0.0896], ["O", 0.1352, 0.6089, 0.9025], ["O", 0.3472, 0.0661, 0.9107], ["Al", 0.005, 0.9161, 0.0589], ["O", 0.1938, 0.2517, 0.8335], ["O", 0.6868, 0.0799, 0.7496]]}, "structure_after_r2scan": {"lattice_angstrom": [[11.542, -0.074, 0.159], [-0.074, 11.173, 0.07], [0.159, 0.07, 11.536]], "sites_fractional": [["In", 0.258, 0.8028, 0.0966], ["O", 0.8991, 0.5623, 0.3703], ["O", 0.3042, 0.0862, 0.1809], ["O", 0.078, 0.7795, 0.0037], ["O", 0.7562, 0.1397, 0.9769], ["O", 0.0873, 0.1273, 0.505], ["O", 0.7056, 0.1734, 0.2116], ["Al", 0.5417, 0.8398, 0.9728], ["O", 0.9456, 0.5844, 0.1157], ["O", 0.1296, 0.8722, 0.5434], ["O", 0.3491, 0.5481, 0.6284], ["O", 0.4699, 0.284, 0.2592], ["O", 0.9668, 0.2425, 0.9327], ["O", 0.112, 0.4345, 0.0089], ["Al", 0.2067, 0.1121, 0.8718], ["O", 0.8381, 0.7172, 0.9332], ["Al", 0.0564, 0.5749, 0.7495], ["Al", 0.1603, 0.0786, 0.1333], ["In", 0.4647, 0.952, 0.4619], ["Al", 0.8624, 0.7089, 0.4356], ["O", 0.1178, 0.0547, 0.9885], ["Al", 0.6156, 0.9192, 0.7165], ["Al", 0.9227, 0.4757, 0.2309], ["Al", 0.9186, 0.3407, 0.8213], ["Al", 0.3561, 0.9344, 0.8229], ["In", 0.1237, 0.8644, 0.3564], ["Al", 0.6823, 0.0495, 0.09], ["O", 0.712, 0.9466, 0.2055], ["O", 0.5491, 0.2441, 0.8869], ["Al", 0.616, 0.5849, 0.0617], ["Al", 0.1485, 0.3116, 0.7036], ["Al", 0.6721, 0.799, 0.2576], ["O", 0.2771, 0.8272, 0.9086], ["O", 0.076, 0.4509, 0.2605], ["Al", 0.3951, 0.425, 0.0618], ["In", 0.4233, 0.7066, 0.6318], ["Al", 0.5742, 0.1811, 0.2954], ["O", 0.4316, 0.8741, 0.0848], ["O", 0.3481, 0.4856, 0.9373], ["O", 0.7351, 0.6277, 0.5006], ["Al", 0.9034, 0.102, 0.9803], ["O", 0.8006, 0.393, 0.304], ["Al", 0.4328, 0.0002, 0.1758], ["O", 0.9939, 0.2961, 0.6928], ["Al", 0.8314, 0.2568, 0.2378], ["O", 0.9317, 0.5006, 0.828], ["Al", 0.7985, 0.5764, 0.8725], ["O", 0.9135, 0.342, 0.1342], ["O", 0.5077, 0.9065, 0.8354], ["O", 0.238, 0.3078, 0.5796], ["Al", 0.2333, 0.9546, 0.6173], ["Al", 0.2939, 0.457, 0.5242], ["O", 0.7448, 0.8407, 0.755], ["Al", 0.7142, 0.4253, 0.6804], ["Al", 0.4522, 0.1697, 0.9738], ["O", 0.1225, 0.2286, 0.1567], ["O", 0.7977, 0.8061, 0.3395], ["O", 0.0268, 0.371, 0.4593], ["O", 0.3079, 0.4148, 0.1982], ["Al", 0.8624, 0.9298, 0.2431], ["O", 0.1927, 0.6324, 0.1488], ["O", 0.3774, 0.7891, 0.478], ["Al", 0.7342, 0.7126, 0.6395], ["Al", 0.9605, 0.0965, 0.4361], ["O", 0.2894, 0.8298, 0.2775], ["O", 0.029, 0.5837, 0.597], ["O", 0.8768, 0.7705, 0.5797], ["O", 0.369, 0.2685, 0.0554], ["Al", 0.3225, 0.2516, 0.2113], ["Al", 0.4695, 0.4522, 0.2906], ["O", 0.9606, 0.9653, 0.3572], ["O", 0.5826, 0.9952, 0.5811], ["O", 0.5985, 0.2189, 0.4406], ["O", 0.9512, 0.204, 0.3204], ["O", 0.1994, 0.5286, 0.423], ["Al", 0.3994, 0.7383, 0.3372], ["O", 0.4958, 0.0429, 0.3069], ["O", 0.6033, 0.4651, 0.386], ["Al", 0.5425, 0.3595, 0.4875], ["O", 0.1579, 0.459, 0.746], ["Al", 0.044, 0.5365, 0.4477], ["O", 0.5307, 0.0843, 0.0809], ["O", 0.7318, 0.5742, 0.7344], ["Al", 0.0868, 0.5948, 0.0445], ["O", 0.4054, 0.3955, 0.4406], ["O", 0.3427, 0.8679, 0.6845], ["O", 0.8059, 0.4044, 0.5549], ["Al", 0.081, 0.2994, 0.3188], ["O", 0.7305, 0.5135, 0.9913], ["Al", 0.7555, 0.4889, 0.422], ["O", 0.0686, 0.7418, 0.7398], ["O", 0.5172, 0.4861, 0.1348], ["Al", 0.0302, 0.752, 0.5865], ["O", 0.5531, 0.6889, 0.9742], ["O", 0.6807, 0.9132, 0.9878], ["Al", 0.2311, 0.5318, 0.2657], ["O", 0.5351, 0.8017, 0.3134], ["O", 0.3109, 0.0535, 0.5165], ["O", 0.7707, 0.3194, 0.7874], ["O", 0.382, 0.5911, 0.2994], ["O", 0.7036, 0.678, 0.1603], ["O", 0.9053, 0.8243, 0.1373], ["O", 0.9193, 0.9566, 0.9212], ["O", 0.119, 0.9297, 0.1724], ["Al", 0.6829, 0.1958, 0.8537], ["Al", 0.7965, 0.8653, 0.8923], ["O", 0.8547, 0.1625, 0.531], ["Al", 0.1459, 0.7641, 0.8664], ["Al", 0.925, 0.3047, 0.5549], ["O", 0.9213, 0.0486, 0.1244], ["Al", 0.0387, 0.3086, 0.0566], ["O", 0.5943, 0.3488, 0.6284], ["O", 0.2252, 0.2444, 0.3443], ["O", 0.0308, 0.7154, 0.4215], ["Al", 0.2149, 0.4516, 0.8883], ["O", 0.588, 0.7695, 0.6422], ["O", 0.2015, 0.0199, 0.7521], ["In", 0.6783, 0.1548, 0.5872], ["Al", 0.2278, 0.1819, 0.4846], ["Al", 0.8415, 0.6931, 0.0872], ["O", 0.142, 0.6077, 0.8931], ["O", 0.3516, 0.0726, 0.905], ["Al", 0.0079, 0.9133, 0.0526], ["O", 0.1969, 0.2642, 0.8396], ["O", 0.6859, 0.0795, 0.7518]]}, "run_times": ["r²SCAN and HSE06 on the channel's crystal in our DFT code (4 atoms): 11 s on 16 vCPUs (Intel Xeon).", "melt and quench of the insulator on the channel with PET-MAD, 10 runs (302 atoms): 1,565 to 1,977 s each on 16 vCPUs (AMD EPYC).", "r²SCAN relaxation of the stack in our DFT code, 10 runs (392 atoms): 258 to 489 s each on 16 vCPUs (AMD EPYC, Intel Xeon).", "melt, quench and vibrations of the glass with PET-MAD, on its energy's gradient, 6 runs (125 atoms): 4,369 to 4,657 s each on 4 vCPUs (AMD EPYC).", "r²SCAN relaxation of the glass in our DFT code, 6 runs (125 atoms): 90 to 124 s each on 16 vCPUs (AMD EPYC, Intel Xeon).", "levels of the glass in our DFT code, once with HSE06 and twice with dielectric-dependent PBE0, 6 runs (125 atoms): 134 to 302 s each on 16 vCPUs (AMD EPYC)."]}